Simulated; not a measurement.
{"formula": "NaGdFeH6", "space_group": "F-43m", "property": "effective masses", "method": {"name": "r²SCAN without spin–orbit coupling or phonons, as the bare bands' conductivity masses, averaged over each edge's carriers at 300 K", "program": "The DFT code and BoltzTraP2 26.3.1", "known_error": "We have no test on magnets or on bands as narrow as its holes', whose masses depend strongly on the functional, and whose real carriers often hop as small polarons."}, "notes": ["The distance to the next band is the least at one k-point, among the states within 0.1 eV of the edge.", "A density-of-states mass is that of one band with both spins which would hold as many carriers.", "Spin–orbit coupling on its heavy atoms can change the masses markedly.", "Spin–orbit coupling splits a degenerate valence top, and in our tests on nine cubic crystals made the holes' density-of-states mass 1.8 times lighter.", "The moments are held in their order, which a real crystal may have lost at 300 K. Another order, even of nearly the same energy, can halve or double a heavy mass.", "Coordinates of k are in the reciprocal axes of the conventional cell.", "The remaining notes are on the crystal's structure and ground state.", "The gap in r²SCAN is typically 20 to 30% too narrow, by our tests.", "r²SCAN can choose the wrong magnetic order, or give one to a crystal that really has none."], "caution": "Some of these results are doubtful; see the notes after them.", "structure": {"cell": {"a": 6.843}, "sites": [["Na", "4a", 0, 0, 0], ["Gd", "4b", 0.5, 0.5, 0.5], ["Fe", "4c", 0.25, 0.25, 0.25], ["H", "24g", 0.0184, 0.25, 0.25]], "relaxed_in": "r²SCAN", "starting_structure": "a calculated one, made by putting other elements into a structure from the Materials Project or the Crystallography Open Database and relaxing it with the learned potential PET-OMat"}, "values": {"electron_mass_mₑ": 1.2, "electron_density_of_states_mass_mₑ": 1.6, "effective_density_of_conduction_states_at_300_K_per_cm3": 4.8e+19, "conduction_bottom_at": "X", "distance_to_the_next_conduction_band_of_its_spin_eV": 0.71, "distance_to_the_conduction_bottom_of_the_other_spin_eV": 0.07, "hole_mass_mₑ": 27, "hole_density_of_states_mass_mₑ": 45, "effective_density_of_valence_states_at_300_K_per_cm3": 7.6e+21, "valence_top_at": "Γ", "distance_to_the_next_valence_band_of_its_spin_eV": 0.0, "distance_to_the_valence_top_of_the_other_spin_eV": 0.06}, "ground_state": {"method": "r²SCAN", "program": "dft", "energy_above_hull_meV_per_atom": 0, "magnetic_order": "ferromagnetic"}, "notes_on_the_results": {"notes": ["Three bands of one spin meet at the valence top, to within 5 meV.", "HSE06 puts the valence top near k = (0.65, 0.65, 0), so the holes' masses may differ from these.", "The gap of these bands, 2.01 eV, is well under HSE06's, 3.80, but HSE06 can overstate the gaps of such compounds, so either may be the nearer."]}, "run_times": {"this_property": ["r²SCAN single point with band energies, 3 runs (9 atoms, 8×8×8 k-mesh, spin-polarised): from 7 s (bands at 1 k-point) to 12 s (bands at 55 k-points) on 4 vCPUs, summing to 31 s.", "r²SCAN single point with band energies, 3 runs (9 atoms, 8×8×8 k-mesh, spin-polarised): from 8 s to 10 s (both of those: bands at 320 k-points) on 16 vCPUs (AMD EPYC), summing to 28 s.", "BoltzTraP2, band interpolation and Boltzmann transport (9 atoms, 8 bands, 230 irreducible k-points): 12 s on 4 vCPUs (Intel Xeon).", "Together these used 10 vCPU-minutes."]}}